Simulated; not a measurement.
{"formula": "BaNi2SbAs", "space_group": "P4/nmm", "property": "band gap", "method": {"name": "HSE06, without phonons or spin–orbit coupling", "program": "dft", "known_error": "In our tests HSE06 closed several narrow gaps, of up to 0.3 eV, and an optical one of 0.75 eV. A zero can also be false where the real crystal has a lower symmetry."}, "structure": {"origin_choice": 2, "cell": {"a": 4.47, "c": 10.268}, "sites": [["Ba", "2c", 0.25, 0.25, 0.2611], ["Ni", "2a", 0.75, 0.25, 0], ["Ni", "2c", 0.25, 0.25, 0.5949], ["Sb", "2c", 0.25, 0.25, 0.8764], ["As", "2b", 0.75, 0.25, 0.5]], "relaxed_in": "r²SCAN", "starting_structure": "a calculated one from the Open Quantum Materials Database"}, "values": {"band_gap_eV": 0.0, "band_gap_with_spin_orbit_eV": null}, "ground_state": {"method": "r²SCAN", "program": "dft", "energy_above_hull_meV_per_atom": 93, "band_gap_eV": 0.0, "band_gap_with_spin_orbit_eV": 0.0, "magnetic_order": "none"}, "notes_on_the_results": {"notes": ["HSE06 with spin–orbit coupling wasn't run, since so plain a metal would have no gap with it either."]}, "run_times": {"this_property": ["HSE06 single point with band energies (10 atoms, 72 k-points, bands at 6 k-points): 54 s on 16 vCPUs (Intel Xeon)."]}}